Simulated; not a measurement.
{"formula": "La6Ir2Te3Se", "space_group": "C2/m", "property": "surface energy and work function", "of": {"face": "(2 0 -1)", "termination": "half a plane of Te, with Te at 0.17 Å and 3 La at 2.16 Å beneath it as cut"}, "method": {"name": "r²SCAN+rVV10 on a slab", "program": "dft", "known_error": "In our r²SCAN tests, work functions were 0.2 eV too low on average and up to 0.7 (37 faces of 16 crystals), and five elements' mean surface energies within 21% of measurement; compounds' are untested."}, "notes": ["The surface stress is rough: in our test on one face of a metal, it went from 0.8 to 1.9 N/m with the mesh and the thickness.", "The cut leaves half of one plane on each side, and a face that ends in a whole plane can have very different values.", "The cut breaks 18.5 La–Te (3.23 to 3.41 Å) bonds per nm², for the two new faces together.", "The slab is bare and stoichiometric. A learned potential (PET-OMat) chose its cut and starting positions, from which r²SCAN+rVV10 relaxed it. A reconstruction may have been missed, and no other thickness was tried.", "The values leave out spin–orbit coupling."], "structure": {"cell": {"a": 19.5, "b": 4.32, "c": 9.132, "beta": 106.7}, "sites": [["La", "4i", 0.1682, 0, 0.6207], ["La", "4i", 0.1772, 0, 0.065], ["La", "4i", 0.4821, 0, 0.2488], ["Ir", "4i", 0.3328, 0, 0.1653], ["Te", "2a", 0, 0, 0], ["Te", "4i", 0.3411, 0, 0.6601], ["Se", "2c", 0, 0, 0.5]], "relaxed_in": "r²SCAN+rVV10", "starting_structure": "a calculated one from the Alexandria database", "slab": {"atoms": 48, "thickness_A": 15.1, "surface_cell": {"a": 8.64, "b": 11.49, "gamma": 79.2}}}, "values": {"surface_energy_J_per_m2": 1.02, "work_function_eV": 4.53, "tensile_surface_stress_averaged_over_directions_N_per_m": 0.1, "outer_atoms_move_out_from_slab_middle_A": {"Te": -0.03}}, "ground_state": {"method": "r²SCAN+rVV10", "program": "dft", "energy_above_hull_meV_per_atom": 0, "magnetic_order": "none"}, "notes_on_the_results": {"notes": ["Another cut of this face gives 1.07 J/m², as the mean of its two sides."]}, "run_times": {"this_property": ["The learned potential PET-OMat, first guess at the structure, which DFT may not use (12 atoms): 10 s on 4 vCPUs (AMD EPYC).", "The learned potential PET-OMat, screening and relaxations of candidate slabs, 3 runs (at most 112 atoms): from 53 s (1 face) to 4.3 min (16 faces) on 16 vCPUs (AMD EPYC), summing to 6.5 min.", "r²SCAN+rVV10 relaxation in a fixed cell, 5 runs (cell with vacuum): from 65 s (24 atoms, 36 k-points, 5 steps) to 4.8 min (48 atoms, 20 k-points, 5 steps) on 16 vCPUs, summing to 14 min.", "r²SCAN+rVV10 single point, 10 runs: from 50 s (12 atoms, 585 k-points) to 4.3 min (48 atoms, 42 k-points, cell with vacuum) on 16 vCPUs, summing to 24 min.", "Together these used 12 vCPU-hours.", "These runs were for 5 cuts of its faces together."]}}